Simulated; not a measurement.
{"formula": "BaPd(IO3)4", "space_group": "P1", "property": "relaxed structure and ground state", "method": {"name": "PBEsol", "program": "VASP 6.6.1", "in_general": "The crystal is relaxed with density functional theory in VASP, a plane-wave PAW code, using PBEsol, a GGA functional, with spin. DFT starts from a learned potential's guess (PET-MAD or PET-OMat) where that lies near the starting structure, and from the starting structure too where the guess goes far. A few collinear magnetic orders are tried wherever a moment survives, and the relaxation keeps the starting symmetry unless such an order lowers it. All this is at 0 K, for perfectly ordered crystals, without zero-point energy, spin–orbit coupling, a Hubbard U or long-range dispersion forces. VASP gives the energies, forces and stresses, and our own optimiser moves the atoms and the cell, with the stress corrected for the finite cutoff."}, "structure": {"cell": {"a": 5.794, "b": 7.296, "c": 7.913, "alpha": 105.23, "beta": 93.67, "gamma": 113.37}, "sites": [["Ba", "1a", 0.0075, 0.0008, -0.0054], ["Pd", "1a", 0.2159, 0.9962, 0.4761], ["I", "1a", 0.3039, 0.688, 0.6865], ["I", "1a", 0.3101, 0.6453, 0.1701], ["I", "1a", 0.6204, 0.3462, 0.847], ["I", "1a", 0.6852, 0.3076, 0.3384], ["O", "1a", 0.0282, 0.3916, 0.094], ["O", "1a", 0.0734, 0.7761, 0.5945], ["O", "1a", 0.1067, 0.7897, 0.2338], ["O", "1a", 0.1652, 0.6876, 0.8903], ["O", "1a", 0.2887, 0.2057, 0.7126], ["O", "1a", 0.3384, 0.2159, 0.3549], ["O", "1a", 0.424, 0.648, 0.3916], ["O", "1a", 0.4909, 0.3232, 0.0519], ["O", "1a", 0.5781, 0.9445, 0.7761], ["O", "1a", 0.6312, 0.605, 0.8701], ["O", "1a", 0.6813, 0.0554, 0.2218], ["O", "1a", 0.8139, 0.335, 0.5665]], "relaxed_in": "PBEsol", "starting_structure": "a measured one from the Crystallography Open Database", "before_relaxation": {"space_group": "P1", "cell": {"a": 5.753, "b": 7.33, "c": 8.119, "alpha": 105.49, "beta": 94.39, "gamma": 112.42}, "sites": [["Ba", "1a", 0, 0, 0], ["Pd", "1a", 0.2128, 0.9973, 0.4757], ["I", "1a", 0.2985, 0.6913, 0.6889], ["I", "1a", 0.3077, 0.6441, 0.1756], ["I", "1a", 0.6072, 0.3428, 0.8489], ["I", "1a", 0.6821, 0.307, 0.3455], ["O", "1a", 0.0314, 0.3975, 0.0949], ["O", "1a", 0.0744, 0.7745, 0.5884], ["O", "1a", 0.1074, 0.7906, 0.2329], ["O", "1a", 0.1694, 0.6942, 0.8845], ["O", "1a", 0.2884, 0.212, 0.7066], ["O", "1a", 0.3424, 0.2166, 0.3568], ["O", "1a", 0.4244, 0.6466, 0.3865], ["O", "1a", 0.4844, 0.3097, 0.0453], ["O", "1a", 0.5784, 0.938, 0.7711], ["O", "1a", 0.6264, 0.6029, 0.8772], ["O", "1a", 0.6944, 0.0628, 0.227], ["O", "1a", 0.8134, 0.3406, 0.5641]]}}, "values": {"volume_Å3_per_atom": 16.16, "density_g_per_cm3": 5.39, "formation_energy_eV_per_atom": -0.773, "band_gap_eV": 1.94, "least_direct_gap_eV": 2.02, "magnetic_order": "none"}, "measured": ["Measured at an unlisted temperature: a = 5.753 Å, b = 7.330 Å, c = 8.119 Å, α = 105.49°, β = 94.39° and γ = 112.42° (Sun et al., Inorganic Chemistry, 2010; COD 4316840). The relaxed volume is 2.6% smaller. In the measured cell, the relaxed fractional coordinates put every atom within 0.10 Å of its measured place."], "notes_on_the_results": {"notes": ["Relaxed BaPd(IO₃)₄: space group P1, 18 atoms in the primitive cell, 16.16 Å³ per atom, 5.39 g/cm³", "Neighbours: Ba has 10 O at 2.70 to 3.28 Å. Pd has 4 O (2 at 1.98, 1 at 1.99 and 1 at 2.00 Å) [PdO₄ square, angles 86 to 94°]. I1 and I2 have 4 O (3 at 1.82 to 1.88 and 1 at 2.45 to 2.46 Å) [IO₃ trigonal pyramid]. I3 and I4 have 3 O at 1.82 to 1.88 Å [IO₃ trigonal pyramid]. O1, O8, O9, O10 and O11 have 1 I at 1.82 to 1.85 Å and 1 Ba at 2.70 to 2.76 Å. O2, O5 and O6 have 1 I at 1.86 to 1.88 Å, 1 Pd at 1.98 to 2.00 Å (I–O–Pd 114 to 120°) and 1 Ba at 2.97 to 3.28 Å. O3 has 1 I at 1.88 Å, 1 Pd at 1.98 Å (I–O–Pd 116°) and 1 Ba at 2.89 Å. O4 has 2 I at 1.85 and 2.46 Å (131° apart) and 1 Ba at 2.74 Å. O7 has 2 I at 1.83 and 2.45 Å (139° apart). O12 has 1 I at 1.84 Å. The shortest Ba–Pd distance is 3.94 Å.", "Formation energy: −0.773 eV per atom, from bcc Ba (space group Im-3m), fcc Pd (space group Fm-3m, ferromagnetic in PBEsol, unlike the real metal), solid I₂ (space group Cmce) and O₂ molecules.", "Magnetism: no moments survive from a start with parallel spins.", "Band gap (PBEsol): 1.94 eV, indirect, from the zone-boundary point k = (0, 0, 0.5) to a point near k = (0.08, 0.39, −0.33). The least direct gap is 2.02 eV, at a point near k = (0.03, 0.44, −0.36). Here k is in the reciprocal axes of the conventional cell."]}, "run_times": {"this_calculation": ["VASP, PBEsol single point, 2 runs (18 atoms): 53 s (24 k-points, spin-polarised, light settings) and 83 s (80 k-points) on 32 vCPUs.", "The learned potential PET-OMat, finite-difference Hessian to precondition DFT's relaxation (18 atoms): 15 s on 4 vCPUs (AMD EPYC).", "VASP, PBEsol relaxation (18 atoms, 24 k-points, 5 steps): 2.8 min on 32 vCPUs (AMD EPYC).", "VASP, PBEsol single point with band energies (18 atoms, 48 k-points, bands at 246 k-points): 5.5 min on 32 vCPUs (AMD EPYC).", "Together these used 5.6 vCPU-hours."]}}